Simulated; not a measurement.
{"series": "Permittivity and gap: perovskite BaZrO₃ with 2 M for Zr and 1 O vacancy in 8 formula units, in the lowest arrangement found, stress-free", "what_changes": "M", "about": "These values are gathered from the members' own records, and the series may have further members that aren't given here. A pair of members is compared in the methods that have both. The methods disagree on it if two put it in opposite orders, each by more than any stated margin, and it's otherwise too close to tell if one is within that margin. Signs are counted likewise. A percentage is null where the mean size is within the margin. Agreement between methods doesn't show that they're right.", "quantities": [{"quantity": "1000 over the mean static permittivity", "methods_and_checks": ["DFT in VASP at 0 K, in small ordered cells, from structures that the learned potential PET-MAD proposed. Each functional has its own relaxations. A ferroelectric cell's permittivity is that of one frozen domain. So a dopant or strain that makes it more polar can lower it here, and yet raise it at room temperature, by bringing the Curie point nearer. No such permittivity has a check against measurements. Of the checks against measurements that bear on such cells, r²SCAN+rVV10 passed 2 and missed 1, as the members' records say. It missed the check of changes with doping and alloying. A doped cell is one arrangement in one shape of cell, either of which can decide the sign of a change."], "members": [{"member": "Al", "note": "As the cell repeats, its added Al atoms form endless rows of sites under 4 Å apart. Its own record lists a doubt.", "r²SCAN+rVV10": 25.9, "PBEsol": 23.4, "LDA": 26.0}, {"member": "Er", "note": "As the cell repeats, its added Er atoms form endless rows of sites under 4 Å apart. By formal charges, its ions' shifts give a polarisation in µC/cm² of 1.8 in r²SCAN+rVV10, 2.2 in PBEsol and 2.4 in the LDA. Its own record lists a doubt.", "r²SCAN+rVV10": 25.2, "PBEsol": 22.8, "LDA": 26.4}, {"member": "Ga", "note": "As the cell repeats, its added Ga atoms form endless rows of sites under 4 Å apart. Its own record lists a doubt.", "r²SCAN+rVV10": 25.7, "PBEsol": 23.5, "LDA": 26.4}, {"member": "In", "note": "As the cell repeats, its added In atoms form endless rows of sites under 4 Å apart. By formal charges, its ions' shifts give a polarisation in µC/cm² of 1 in r²SCAN+rVV10, 2.4 in PBEsol and 2.4 in the LDA. Its own record lists a doubt.", "r²SCAN+rVV10": 24.4, "PBEsol": 24.5, "LDA": 27.7}, {"member": "Sc", "note": "As the cell repeats, its added Sc atoms form endless rows of sites under 4 Å apart. By formal charges, its ions' shifts give a polarisation in µC/cm² of 0 in r²SCAN+rVV10, 0.9 in PBEsol and 1 in the LDA. Its own record lists a doubt.", "r²SCAN+rVV10": 24.3, "PBEsol": 21.6, "LDA": 24.0}, {"member": "Y", "note": "As the cell repeats, its added Y atoms form endless rows of sites under 4 Å apart. By formal charges, its ions' shifts give a polarisation in µC/cm² of 2.2 in r²SCAN+rVV10, 2.5 in PBEsol and 2.6 in the LDA. Its own record lists a doubt.", "r²SCAN+rVV10": 24.8, "PBEsol": 22.7, "LDA": 25.8}], "agreement": {"margin": 0.4, "all methods": {"on_each_member's_sign": {"agree": 6, "disagree": 0}, "on_each_pair's_order": {"agree": 5, "disagree": 3, "too_close_to_tell": 7}}, "PBEsol against r²SCAN+rVV10": {"on_each_member's_sign": {"agree": 6, "disagree": 0}, "on_each_pair's_order": {"agree": 8, "disagree": 3, "too_close_to_tell": 4}, "mean_difference": -1.97, "mean_absolute_difference_as_percent_of_the_mean_size": 8.0, "mean_absolute_difference_in_changes_between_members_as_percent_of_their_mean_size": 125.2}, "LDA against r²SCAN+rVV10": {"on_each_member's_sign": {"agree": 6, "disagree": 0}, "on_each_pair's_order": {"agree": 5, "disagree": 3, "too_close_to_tell": 7}, "mean_difference": 1.0, "mean_absolute_difference_as_percent_of_the_mean_size": 4.4, "mean_absolute_difference_in_changes_between_members_as_percent_of_their_mean_size": 175.6}}}, {"quantity": "the permittivity between fields of ±1 MV/cm along the most polarisable axis", "methods_and_checks": ["DFT in VASP at 0 K, in small ordered cells, from structures that the learned potential PET-MAD proposed. Each functional has its own relaxations. For such cells it has no check against measurements. A doped cell is one arrangement in one shape of cell, either of which can decide the sign of a change."], "members": [{"member": "Al", "note": "As the cell repeats, its added Al atoms form endless rows of sites under 4 Å apart. Its own record lists a doubt.", "r²SCAN+rVV10": 43.5, "PBEsol": 52.2, "LDA": 48.5}, {"member": "Er", "note": "As the cell repeats, its added Er atoms form endless rows of sites under 4 Å apart. Its own record lists a doubt.", "r²SCAN+rVV10": 43.0, "PBEsol": 50.2, "LDA": 42.9}, {"member": "Ga", "note": "As the cell repeats, its added Ga atoms form endless rows of sites under 4 Å apart. Its own record lists a doubt.", "r²SCAN+rVV10": 42.2, "PBEsol": 51.1, "LDA": 45.3}, {"member": "In", "note": "As the cell repeats, its added In atoms form endless rows of sites under 4 Å apart. Its own record lists a doubt.", "r²SCAN+rVV10": 40.8, "PBEsol": 46.8, "LDA": 41.4}, {"member": "Sc", "note": "As the cell repeats, its added Sc atoms form endless rows of sites under 4 Å apart. Its own record lists a doubt.", "r²SCAN+rVV10": 42.8, "PBEsol": 51.7, "LDA": 45.7}, {"member": "Y", "note": "As the cell repeats, its added Y atoms form endless rows of sites under 4 Å apart. Its own record lists a doubt.", "r²SCAN+rVV10": 44.0, "PBEsol": 50.0, "LDA": 43.3}], "agreement": {"margin": 1.3, "all methods": {"on_each_member's_sign": {"agree": 6, "disagree": 0}, "on_each_pair's_order": {"agree": 5, "disagree": 1, "too_close_to_tell": 9}}, "PBEsol against r²SCAN+rVV10": {"on_each_member's_sign": {"agree": 6, "disagree": 0}, "on_each_pair's_order": {"agree": 5, "disagree": 0, "too_close_to_tell": 10}, "mean_difference": 7.62, "mean_absolute_difference_as_percent_of_the_mean_size": 17.8, "mean_absolute_difference_in_changes_between_members_as_percent_of_their_mean_size": 122.9}, "LDA against r²SCAN+rVV10": {"on_each_member's_sign": {"agree": 6, "disagree": 0}, "on_each_pair's_order": {"agree": 5, "disagree": 1, "too_close_to_tell": 9}, "mean_difference": 1.8, "mean_absolute_difference_as_percent_of_the_mean_size": 4.8, "mean_absolute_difference_in_changes_between_members_as_percent_of_their_mean_size": 201.0}}}, {"quantity": "the gap, in eV", "methods_and_checks": ["DFT in VASP at 0 K, in small ordered cells, from structures that the learned potential PET-MAD proposed. Each functional has its own relaxations, but for the hybrids and any G₀W₀, which are on the r²SCAN+rVV10 structures. Of the checks against measurements that bear on such cells, HSE06 passed 1 and missed none, as the members' records say. A doped cell is one arrangement in one shape of cell, either of which can decide the sign of a change."], "members": [{"member": "Al", "note": "As the cell repeats, its added Al atoms form endless rows of sites under 4 Å apart. Its own record lists a doubt.", "r²SCAN+rVV10": 3.46, "PBEsol": 3.02, "LDA": 3.07, "HSE06": 4.49, "dielectric-dependent hybrid": 4.89}, {"member": "Er", "note": "As the cell repeats, its added Er atoms form endless rows of sites under 4 Å apart. Its own record lists a doubt.", "r²SCAN+rVV10": 2.88, "PBEsol": 2.63, "LDA": 2.62, "HSE06": 4.02, "dielectric-dependent hybrid": 4.4}, {"member": "Ga", "note": "As the cell repeats, its added Ga atoms form endless rows of sites under 4 Å apart. Its own record lists a doubt.", "r²SCAN+rVV10": 3.2, "PBEsol": 2.84, "LDA": 2.92, "HSE06": 4.35, "dielectric-dependent hybrid": 4.7}, {"member": "In", "note": "As the cell repeats, its added In atoms form endless rows of sites under 4 Å apart. Its own record lists a doubt.", "r²SCAN+rVV10": 2.57, "PBEsol": 2.27, "LDA": 2.3, "HSE06": 3.6, "dielectric-dependent hybrid": 3.96}, {"member": "Sc", "note": "As the cell repeats, its added Sc atoms form endless rows of sites under 4 Å apart. Its own record lists a doubt.", "r²SCAN+rVV10": 3.15, "PBEsol": 2.92, "LDA": 2.93, "HSE06": 4.27, "dielectric-dependent hybrid": 4.63}, {"member": "Y", "note": "As the cell repeats, its added Y atoms form endless rows of sites under 4 Å apart. Its own record lists a doubt.", "r²SCAN+rVV10": 2.86, "PBEsol": 2.64, "LDA": 2.62, "HSE06": 3.99, "dielectric-dependent hybrid": 4.38}], "agreement": {"margin": 0.02, "all methods": {"on_each_member's_sign": {"agree": 6, "disagree": 0}, "on_each_pair's_order": {"agree": 13, "disagree": 1, "too_close_to_tell": 1}}, "PBEsol against r²SCAN+rVV10": {"on_each_member's_sign": {"agree": 6, "disagree": 0}, "on_each_pair's_order": {"agree": 13, "disagree": 1, "too_close_to_tell": 1}, "mean_difference": -0.3, "mean_absolute_difference_as_percent_of_the_mean_size": 9.9, "mean_absolute_difference_in_changes_between_members_as_percent_of_their_mean_size": 26.8}, "LDA against r²SCAN+rVV10": {"on_each_member's_sign": {"agree": 6, "disagree": 0}, "on_each_pair's_order": {"agree": 13, "disagree": 0, "too_close_to_tell": 2}, "mean_difference": -0.277, "mean_absolute_difference_as_percent_of_the_mean_size": 9.2, "mean_absolute_difference_in_changes_between_members_as_percent_of_their_mean_size": 17.1}, "HSE06 against r²SCAN+rVV10": {"on_each_member's_sign": {"agree": 6, "disagree": 0}, "on_each_pair's_order": {"agree": 14, "disagree": 0, "too_close_to_tell": 1}, "mean_difference": 1.1, "mean_absolute_difference_as_percent_of_the_mean_size": 36.4, "mean_absolute_difference_in_changes_between_members_as_percent_of_their_mean_size": 16.4}, "dielectric-dependent hybrid against r²SCAN+rVV10": {"on_each_member's_sign": {"agree": 6, "disagree": 0}, "on_each_pair's_order": {"agree": 14, "disagree": 0, "too_close_to_tell": 1}, "mean_difference": 1.47, "mean_absolute_difference_as_percent_of_the_mean_size": 48.8, "mean_absolute_difference_in_changes_between_members_as_percent_of_their_mean_size": 16.4}}}]}